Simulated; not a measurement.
{"formula": "VNi14Sn", "space_group": "P4/mmm", "property": "magnetic ground state among collinear orders", "method": {"name": "r²SCAN", "program": "dft", "known_error": "On metals of V to Ni other than oxides and halides in our tests, it told rightly whether a magnet has a net moment or is an antiferromagnet in 82 of 96, made strong magnets' net moments 14% too large on average, and gave moments to 13 of 22 that have no magnetic order. Its competing phases and elements may have used any of our builds. Put on one zero, their energies agreed within 0.13 meV per atom in nine of ten, but about one magnetic run in fifty ended in another state."}, "notes": ["The moments are spins alone, and a site's is that within a sphere whose radius is about 0.4 of its atom's shortest bond.", "A label such as Ni1 counts that element's sites, in the structure's order.", "The values with spin–orbit coupling rest on a further run, with no atom moved and the spins started along c. All the others leave it out.", "Moments that are too large can reverse the polarisation's sign, as they do in iron.", "In our tests r²SCAN made most magnetic metals' net moments too large, a few by over half. A weak moment can be several times too large, and even a large one may not be real."], "caution": "Some of these results are doubtful; see the notes after them.", "values": {"magnetic_order": "ferrimagnetic", "kind_of_order_is_decided_in_this_method": true, "net_moment_μB_per_formula_unit": 6.17, "magnetisation_T": 0.4, "site_moments_μB": {"V": -0.93, "Ni1": 0.95, "Ni2": 0.83, "Ni3": 0.8, "Ni4": 0.17, "Ni5": 0.53}, "spin_polarisation_at_fermi_level_percent": -74, "with_spin_orbit": {"sizes_of_spin_moments_μB": {"V": 0.9, "Ni": {"from": 0.16, "to": 0.94}}, "net_spin_moment_μB_per_formula_unit": 6.03}, "without_it_on_the_same_k_points": {"sizes_of_spin_moments_μB": {"V": 0.91, "Ni": {"from": 0.16, "to": 0.94}}, "net_spin_moment_μB_per_formula_unit": 6.05}, "list_of_orders": [{"order": "the ground state's order (spins opposed in all of the Ni5–V pairs at 2.52 Å)", "energy_meV_per_magnetic_atom": 0}, {"order": "no moments", "energy_meV_per_magnetic_atom": 45}]}, "structure": {"cell": {"a": 5.032, "c": 7.051}, "sites": [["V", "1a", 0, 0, 0], ["Ni", "1b", 0, 0, 0.5], ["Ni", "1d", 0.5, 0.5, 0.5], ["Ni", "2e", 0, 0.5, 0.5], ["Ni", "2f", 0, 0.5, 0], ["Ni", "8r", 0.2442, 0.2442, 0.2593], ["Sn", "1c", 0.5, 0.5, 0]], "relaxed_in": "r²SCAN", "starting_structure": "a calculated one from the Alexandria database"}, "ground_state": {"method": "r²SCAN", "program": "dft", "energy_above_hull_meV_per_atom": 51}, "notes_on_the_results": {"notes": ["By their coarse meshes of k-points, the list's energies can be several meV off.", "The polarisation is averaged over about 0.1 eV, and is negative since it favours the minority spin.", "Spins are parallel out to 2.49 Å, and opposed in all of the Ni5–V pairs at 2.52 Å and in none of the Ni5–Ni5 pairs at 2.57 Å. That leaves out the Ni atoms with smaller moments.", "This is the lowest state found from 66 collinear starts. The list's distances and energies, per magnetic atom, are from rougher runs with fewer k-points, on the structure relaxed from parallel spins. Some spins of a parallel start turned over by themselves, so there is no relaxed parallel state to compare with. The atoms that count as magnetic here are all of the V and 6/7 of the Ni."]}}